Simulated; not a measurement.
{"material": "amorphous SiO₂/largely crystalline HfO₂ with an oxide layer of 75% Ba and 25% Ti", "family": "dipole layers between amorphous silica and largely crystalline hafnia", "design": {"dopant": "Ba", "codopant": "Ti", "share": 25}, "added_cations_1e14_per_cm2": {"Ba": 5.44, "Ti": 1.81}, "method": "Learned potentials made this structure. NEP89 quenched the two films, and PET-MAD relaxed them, and then, with every mass set to 25 u, melted the middle of the stack at 5000 K, held it at 3200 K for 4.5 ps, cooled it to 1400 K in 9 ps and then to 100 K, and relaxed it. r²SCAN at 500 eV (PAW, Γ point, dipole correction) then relaxed it for up to 12 steps, towards 0.12 eV/Å. Atoms tagged 0 stayed where the potentials put them, and those tagged 2 moved as one body. The undoped stacks' and crystalline oxides' values were calculated beforehand in the DFT code, with the same PAW files. A threshold shift is the vacuum step of a blank, which is the same stack with a layer of HfO₂, less this stack's.", "check_against_measurements": "This method missed its check: for six elements, differences between mean shifts were 0.32 V off, where 0.25 was allowed and predicting no change gives 0.44. That supports a large change's direction, and not its size. The other quantities are unchecked. No measured shift was compared for Ba. Measured with Ti alone, in other stacks: about +0.25 V for 1 nm of its oxide (Maeng et al., Applied Physics Letters 96, 082905, 2010).", "limits": "There is no silicon channel, gate metal or fixed charge, and the layer was put at the interface by hand. The potentials have no explicit long-range electrostatics. PET-MAD's energies favour large dipoles more than r²SCAN's do, so it probably exaggerates differences between layers. The slab's free faces can set its gap. The melt's height is fixed by an assumed volume for each oxide, which the added thickness mostly repeats.", "note": "This is one small glass. Its step scatters from glass to glass by 0.6 to 1.2 V, depending on the layer, so only the mean of many is a prediction. A state's shares are as the DFT code divides it among the atoms, and another division would give other shares.", "zero_of_the_shifts": "The blank only adds HfO₂ to HfO₂, which should shift nothing, yet its vacuum step lies 0.26 ± 0.05 V from that of the stack with no layer, for an unknown cause. So the zero of these shifts is unsure by about that much, and those from the blank were mostly more negative than the measured ones.", "threshold_shift_of_all_cells_V": {"mean": -1.033, "standard_error": 0.081, "cells": 127, "mean_from_the_stack_with_no_layer": -0.768}, "r2SCAN": {"vacuum_step_hafnia_less_silica_eV": -0.634, "slab_gap_eV": 3.83, "highest_filled_state_shares": {"O": 0.95, "Si": 0.01, "Hf": 0.0, "Ti": 0.02, "Ba": 0.02}, "lowest_empty_state_shares": {"O": 0.21, "Si": 0.02, "Hf": 0.01, "Ti": 0.76, "Ba": 0.01}, "threshold_shift_V": 0.18, "largest_force_left_eV_per_angstrom": 0.103, "dopants": {"Ba": {"effective_coordination_number": 6.31, "oxygen_bond_angstrom": 2.758, "share_of_its_oxygens_on_Si": 0.5, "share_of_its_oxygens_on_Hf": 0.5}, "Ti": {"effective_coordination_number": 3.78, "oxygen_bond_angstrom": 1.839, "share_of_its_oxygens_on_Si": 0.62, "share_of_its_oxygens_on_Hf": 0.12}}, "Si_O_Si_bridges": 44, "oxygens_on_one_Si": 10, "O_O_bonds": 0}, "structure_from_the_learned_potentials": {"cell_angstrom": [10.5, 10.5, 30.0], "elements": "O O Si Si Si O O O Si O O Si O O Si O Si O Si Si O O O O O Si O Si O O O O Si O Si Si O O Si O O O O Si O O O O O O Si O O Si O O O O O O Si O Si O Si Si O O O Si Si O O O O O O O Hf O O Hf O Hf O Hf Hf O Hf O Hf Hf O O Hf O O O Hf O O O O O O Hf O O Hf O O Hf O O Hf O Hf O Hf O Hf Hf Hf O Hf O Hf O O O Hf O O O O O O O O O Hf O O Hf Ti O O Ba O Ba Ba O O O Ba Ba O O O O Ti Ba", "tags": "111000111001100110111010000111100000001000100111101011110011111010111000221111211121221112211211222122211221112111112111122122111212121122111112111111111111111111", "positions_angstrom": [[6.494, 8.95, 10.44], [1.001, 8.476, 11.035], [0.768, 6.902, 11.142], [5.177, 0.056, 7.027], [10.236, 8.836, 7.413], [8.065, 0.122, 8.726], [1.003, 4.002, 13.237], [3.069, 9.76, 10.088], [4.892, 1.964, 11.04], [1.141, 4.42, 7.806], [4.697, 5.555, 5.846], [2.042, 5.267, 13.318], [6.268, 1.047, 10.738], [2.021, 5.082, 5.442], [1.091, 3.98, 6.24], [3.321, 7.561, 11.356], [6.228, 8.49, 12.087], [6.965, 6.523, 6.99], [10.446, 9.649, 10.617], [4.791, 4.642, 9.623], [1.276, 6.199, 9.788], [5.476, 10.496, 8.59], [8.03, 6.904, 9.338], [4.266, 1.364, 6.628], [8.49, 2.088, 6.997], [3.159, 6.142, 5.972], [2.283, 10.496, 5.656], [6.667, 10.359, 9.654], [1.3, 6.512, 12.616], [10.353, 10.266, 12.392], [5.131, 5.906, 10.578], [9.384, 10.019, 6.617], [2.674, 8.983, 6.17], [4.204, 9.258, 6.747], [2.622, 1.268, 6.64], [8.585, 3.684, 6.653], [8.774, 4.814, 7.834], [2.877, 6.382, 7.559], [2.355, 0.668, 9.752], [6.706, 0.15, 6.42], [2.934, 7.616, 5.288], [1.292, 8.655, 7.001], [0.721, 9.281, 14.711], [8.154, 0.487, 7.148], [1.854, 2.555, 6.062], [8.944, 9.035, 10.959], [3.197, 4.558, 9.381], [6.978, 9.528, 13.123], [5.338, 3.386, 10.457], [9.471, 7.399, 7.22], [7.525, 2.602, 15.095], [7.084, 4.106, 6.062], [7.432, 7.294, 11.976], [1.092, 10.272, 13.495], [3.397, 1.721, 10.422], [4.828, 9.578, 12.127], [10.009, 3.853, 5.807], [5.543, 4.683, 8.21], [1.177, 1.278, 14.072], [9.701, 6.522, 11.249], [8.467, 7.489, 10.766], [3.515, 5.176, 12.573], [3.328, 9.168, 11.578], [2.164, 1.002, 8.2], [4.338, 6.418, 11.892], [2.068, 5.464, 8.622], [9.973, 5.782, 15.464], [0.817, 0.621, 10.341], [4.741, 1.856, 12.649], [8.352, 6.4, 7.852], [6.032, 5.204, 6.736], [10.206, 9.215, 8.993], [9.442, 3.261, 23.067], [1.936, 10.122, 22.448], [5.445, 9.137, 20.138], [7.449, 1.691, 16.492], [4.799, 3.66, 19.823], [2.391, 5.056, 20.759], [3.378, 8.522, 22.897], [10.184, 6.501, 18.925], [7.509, 6.942, 22.183], [8.751, 5.1, 19.317], [10.02, 8.606, 24.712], [5.915, 3.636, 21.588], [1.966, 1.527, 24.373], [3.147, 1.485, 22.71], [6.215, 10.214, 16.824], [5.096, 5.651, 21.803], [6.121, 3.231, 17.607], [4.195, 3.304, 22.863], [8.753, 1.343, 22.863], [0.722, 10.487, 20.747], [2.655, 10.324, 19.201], [6.877, 4.678, 23.608], [6.001, 10.452, 21.774], [2.271, 5.375, 14.894], [9.832, 6.956, 22.826], [7.279, 7.668, 24.638], [6.004, 6.542, 23.687], [5.254, 0.44, 15.058], [9.947, 10.097, 22.572], [1.571, 3.478, 22.574], [2.047, 8.573, 24.527], [6.888, 2.028, 22.287], [4.71, 8.951, 17.391], [0.693, 6.848, 24.287], [1.79, 6.737, 22.588], [2.277, 3.252, 18.951], [6.111, 7.228, 20.637], [9.75, 3.304, 19.165], [1.959, 4.953, 24.596], [3.586, 1.694, 19.324], [10.22, 0.167, 18.96], [9.777, 8.616, 17.021], [9.156, 8.658, 18.777], [7.752, 10.212, 18.26], [8.786, 5.165, 22.828], [7.626, 4.651, 20.985], [0.852, 3.39, 20.508], [9.069, 3.102, 14.833], [1.103, 6.771, 20.476], [3.09, 5.098, 22.888], [0.578, 3.31, 24.268], [7.87, 0.04, 20.833], [8.449, 8.465, 23.233], [9.962, 1.345, 24.555], [3.733, 8.584, 19.103], [10.27, 5.101, 21.08], [2.052, 1.653, 20.916], [7.446, 10.258, 23.231], [3.574, 5.028, 18.988], [9.983, 5.136, 24.608], [4.901, 6.622, 19.146], [5.463, 8.313, 22.45], [7.714, 7.262, 19.416], [2.959, 8.113, 20.976], [4.008, 6.689, 23.948], [4.374, 10.446, 23.135], [4.658, 1.322, 20.992], [0.149, 8.576, 20.369], [8.51, 1.289, 19.467], [9.984, 1.664, 21.106], [4.773, 1.562, 17.709], [0.754, 10.195, 24.161], [5.863, 0.51, 13.419], [6.987, 2.456, 19.257], [5.288, 7.255, 12.886], [3.381, 2.739, 15.069], [2.39, 6.894, 18.77], [8.955, 8.086, 14.206], [10.348, 0.832, 16.365], [7.378, 4.81, 17.901], [7.068, 8.799, 15.9], [6.366, 3.67, 15.488], [1.303, 7.277, 16.375], [5.988, 6.591, 16.486], [1.003, 3.262, 16.272], [4.436, 4.447, 17.283], [2.47, 9.843, 12.753], [7.303, 1.71, 13.738], [0.158, 4.204, 15.083], [9.812, 2.248, 12.292]]}, "structure_after_r2SCAN": {"cell_angstrom": [10.5, 10.5, 30.0], "elements": "O O Si Si Si O O O Si O O Si O O Si O Si O Si Si O O O O O Si O Si O O O O Si O Si Si O O Si O O O O Si O O O O O O Si O O Si O O O O O O Si O Si O Si Si O O O Si Si O O O O O O O Hf O O Hf O Hf O Hf Hf O Hf O Hf Hf O O Hf O O O Hf O O O O O O Hf O O Hf O O Hf O O Hf O Hf O Hf O Hf Hf Hf O Hf O Hf O O O Hf O O O O O O O O O Hf O O Hf Ti O O Ba O Ba Ba O O O Ba Ba O O O O Ti Ba", "tags": "111000111001100110111010000111100000001000100111101011110011111010111000221111211121221112211211222122211221112111112111122122111212121122111112111111111111111111", "positions_angstrom": [[6.524, 8.929, 10.418], [1.039, 8.465, 11.006], [0.791, 6.9, 11.139], [5.177, 0.056, 7.027], [10.236, 8.836, 7.413], [8.065, 0.122, 8.726], [1.04, 3.982, 13.17], [3.098, 9.734, 10.046], [4.915, 1.946, 11.047], [1.141, 4.42, 7.806], [4.697, 5.555, 5.846], [2.091, 5.223, 13.265], [6.282, 1.029, 10.732], [2.021, 5.082, 5.442], [1.091, 3.98, 6.24], [3.361, 7.543, 11.311], [6.249, 8.479, 12.078], [6.965, 6.523, 6.99], [10.472, 9.637, 10.62], [4.8, 4.635, 9.626], [1.244, 6.177, 9.774], [5.476, 10.496, 8.59], [8.05, 6.882, 9.346], [4.266, 1.364, 6.628], [8.49, 2.088, 6.997], [3.159, 6.142, 5.972], [2.283, 10.496, 5.656], [6.671, 10.347, 9.646], [1.35, 6.493, 12.599], [10.398, 10.244, 12.374], [5.182, 5.893, 10.565], [9.384, 10.019, 6.617], [2.674, 8.983, 6.17], [4.204, 9.258, 6.747], [2.622, 1.268, 6.64], [8.585, 3.684, 6.653], [8.774, 4.814, 7.834], [2.877, 6.382, 7.559], [2.379, 0.646, 9.746], [6.706, 0.15, 6.42], [2.934, 7.616, 5.288], [1.292, 8.655, 7.001], [0.802, 9.272, 14.676], [8.154, 0.487, 7.148], [1.854, 2.555, 6.062], [8.965, 9.036, 10.96], [3.201, 4.572, 9.394], [7.014, 9.5, 13.115], [5.347, 3.368, 10.45], [9.471, 7.399, 7.22], [7.638, 2.592, 15.056], [7.084, 4.106, 6.062], [7.442, 7.275, 11.967], [1.148, 10.27, 13.461], [3.422, 1.693, 10.428], [4.863, 9.562, 12.098], [10.009, 3.853, 5.807], [5.543, 4.683, 8.21], [1.237, 1.275, 14.021], [9.722, 6.554, 11.272], [8.48, 7.497, 10.765], [3.557, 5.153, 12.52], [3.369, 9.151, 11.539], [2.164, 1.002, 8.2], [4.376, 6.408, 11.866], [2.068, 5.464, 8.622], [10.076, 5.768, 15.444], [0.848, 0.597, 10.333], [4.792, 1.846, 12.657], [8.352, 6.4, 7.852], [6.032, 5.204, 6.736], [10.206, 9.215, 8.993], [9.658, 3.22, 23.042], [2.152, 10.08, 22.424], [5.659, 9.109, 20.115], [7.596, 1.68, 16.449], [5.008, 3.642, 19.758], [2.6, 5.024, 20.72], [3.595, 8.481, 22.872], [10.397, 6.472, 18.906], [7.726, 6.904, 22.156], [8.962, 5.069, 19.3], [10.237, 8.564, 24.687], [6.124, 3.577, 21.549], [2.183, 1.486, 24.348], [3.364, 1.444, 22.686], [6.39, 10.218, 16.817], [5.32, 5.605, 21.784], [6.287, 3.226, 17.602], [4.412, 3.262, 22.838], [8.969, 1.301, 22.838], [0.949, 10.455, 20.716], [2.876, 10.298, 19.203], [7.093, 4.637, 23.583], [6.219, 10.424, 21.759], [2.324, 5.304, 14.842], [10.049, 6.914, 22.801], [7.495, 7.627, 24.613], [6.22, 6.501, 23.662], [5.364, 0.434, 15.068], [10.163, 10.056, 22.547], [1.788, 3.436, 22.549], [2.264, 8.532, 24.502], [7.106, 1.994, 22.285], [4.905, 8.938, 17.372], [0.909, 6.807, 24.262], [2.006, 6.696, 22.563], [2.477, 3.218, 18.92], [6.318, 7.192, 20.622], [9.946, 3.273, 19.148], [2.175, 4.911, 24.571], [3.794, 1.679, 19.318], [10.425, 0.127, 18.945], [9.95, 8.576, 17.006], [9.373, 8.636, 18.772], [7.963, 10.214, 18.233], [9.002, 5.124, 22.803], [7.839, 4.6, 20.955], [1.055, 3.351, 20.485], [9.168, 3.095, 14.769], [1.315, 6.734, 20.452], [3.306, 5.057, 22.863], [0.795, 3.269, 24.243], [8.098, 0.032, 20.832], [8.665, 8.424, 23.208], [10.179, 1.304, 24.53], [3.947, 8.556, 19.084], [10.48, 5.069, 21.053], [2.274, 1.629, 20.898], [7.662, 10.217, 23.206], [3.761, 5.018, 18.948], [10.199, 5.095, 24.583], [5.106, 6.594, 19.131], [5.679, 8.272, 22.425], [7.923, 7.249, 19.403], [3.178, 8.072, 20.954], [4.225, 6.647, 23.924], [4.59, 10.405, 23.11], [4.894, 1.326, 20.984], [0.378, 8.543, 20.35], [8.718, 1.27, 19.449], [10.215, 1.639, 21.085], [4.956, 1.545, 17.696], [0.971, 10.154, 24.136], [5.939, 0.503, 13.421], [7.183, 2.416, 19.232], [5.305, 7.249, 12.875], [3.48, 2.719, 15.093], [2.599, 6.874, 18.722], [9.063, 8.056, 14.162], [10.417, 0.791, 16.312], [7.564, 4.784, 17.906], [7.256, 8.838, 15.869], [6.498, 3.667, 15.468], [1.459, 7.258, 16.333], [6.242, 6.585, 16.514], [1.07, 3.211, 16.239], [4.608, 4.45, 17.238], [2.512, 9.826, 12.71], [7.383, 1.697, 13.71], [0.254, 4.185, 15.052], [9.862, 2.252, 12.227]]}, "run_times": ["melt and quench of 2 cells with the learned potential PET-MAD, 64 runs (162 atoms): 2,388 to 5,431 s each on 4 vCPUs (AMD EPYC, Intel Xeon).", "r²SCAN relaxation, 127 runs (162 atoms): 102 to 823 s each on 16 vCPUs (AMD EPYC, Intel Xeon).", "HSE06 single point, 4 runs (162 atoms): 502 to 1,070 s each on 16 vCPUs (AMD EPYC, Intel Xeon)."]}